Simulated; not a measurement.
{"formula": "BaLa3In2", "space_group": "Pm", "property": "magnetic moments under pressure", "method": {"name": "r²SCAN, from cells of slightly less and more volume with the shape and atoms relaxed, at 0 K", "program": "dft", "known_error": "In our tests of r²SCAN on three strongly magnetic metals, the net moment's fall with pressure was within 12% of the measured one in two of them, but three times too small in YFe₂, and in 29 crystals whose d ln m/d ln V was 1 or more, another meta-GGA found no magnetic order in half, and typically differed by a factor of two in the rest."}, "notes": ["The remaining notes are on the crystal's structure and ground state.", "The crystal's relaxation began in space group Pmc2_1 with 12 atoms in the primitive cell, and didn't keep that symmetry."], "caution": "The crystal's structure or ground state is in some doubt; see the notes after the results.", "structure": {"cell": {"a": 7.307, "b": 5.712, "c": 10.061, "beta": 90.64}, "sites": [["Ba", "1a", 0, 0, 0], ["Ba", "1a", 0.498, 0, 0.07], ["La", "1a", 0.232, 0, 0.3725], ["La", "1a", 0.721, 0, 0.6993], ["La", "1b", 0.2738, 0.5, 0.8543], ["La", "1b", 0.5167, 0.5, 0.5062], ["La", "1b", 0.7866, 0.5, 0.201], ["La", "1b", 0.9809, 0.5, 0.5493], ["In", "1a", 0.2462, 0, 0.6918], ["In", "1a", 0.755, 0, 0.3756], ["In", "1b", 0.2528, 0.5, 0.2019], ["In", "1b", 0.7475, 0.5, 0.8608]], "relaxed_in": "r²SCAN", "starting_structure": "a calculated one from the Alexandria database"}, "values": {"log_moment_slope_with_log_volume": 0.97, "hydrostatic_bulk_modulus_GPa": 32.2}, "ground_state": {"method": "r²SCAN", "program": "dft", "energy_above_hull_meV_per_atom": 33, "magnetic_order": "ferromagnetic", "kind_of_order_is_decided_in_this_method": false}, "notes_on_the_results": {"notes": ["With 2% less and more volume (steps of 0.02 in ln V), and the shape and atoms relaxed, in the same magnetic order, the pressure changes by +0.67 and −0.61 GPa, which is a bulk modulus of 32.2 GPa. Each 1% of volume changes a by 0.49%, b by 0.20% and c by 0.32%, and the angles too.", "The integral of the spin density's size, which is 0.22 μB per atom, changes by −2.02% when squeezed and by +1.87% when stretched, so d ln m/d ln V is 0.97. The net moment changes by −0.012 and +0.009 μB per formula unit.", "The remaining notes are on the crystal's structure and ground state.", "The magnetic order is undecided, since an order that lay near or below parallel spins in rougher runs has no final run on this structure. DFT often gives a metal weak moments that the real one lacks, so this one's may not be real."]}, "run_times": {"this_property": ["r²SCAN relaxation in a fixed cell, 9 runs (24 atoms, 120 k-points, spin-polarised): from 5.7 min to 16 min (both of those: 4 steps) on 16 vCPUs, summing to 82 min."]}}